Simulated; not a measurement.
{"formula": "NaLaTiO4", "space_group": "P4/nmm", "property": "Seebeck coefficient against doping and temperature", "of": {"carriers": "holes"}, "method": {"name": "Boltzmann equation at a constant relaxation time, on r²SCAN's bands with spin–orbit coupling", "program": "The DFT code and BoltzTraP2 26.3.1", "known_error": "In our only tests with gaps over 1 eV in r²SCAN, on three oxides and TiCoSb, whose gaps reach 2.2 eV, it fell short of all 14 measured coefficients, typically by a third. Our checks add no k-points between the lines that a note describes, so a value can occasionally be off by several times what they show, above all where many bands cross near an edge, as in a supercell."}, "notes": ["Each mass is that of one parabolic band with as many holes and the same conductivity or Seebeck coefficient.", "While one sign of carrier conducts, the coefficient depends on how the relaxation time changes with energy, and not on its length. The second set of values has scattering in proportion to the density of states, which in doped crystals missed measurements by more, nearly always falling short, and sometimes had the wrong sign.", "Doping only moves the Fermi level in the static crystal's bands, which is crude at 10²¹ per cm³. Phonon drag and polarons are left out, and whether the crystal can be so doped or so heated isn't calculated.", "The remaining notes are on the crystal's structure and ground state.", "In a wide-gap oxide of Ti, V, Nb, Ta, Mo or W, the gap in r²SCAN is typically 0 to 15% below the measured edge of absorption, by our tests."], "caution": "Some of these results are doubtful; see the notes after them.", "values": {"net_doping_per_cm3": [1e+18, 1e+19, 1e+20, 1e+21], "seebeck_coefficient_microvolt_per_K": {"300 K": [801, 603, 404, 206], "600 K": [855, 657, 458, 259], "900 K": [891, 692, 494, 295]}, "seebeck_coefficient_with_scattering_by_density_of_states_microvolt_per_K": {"300 K": [823, 625, 427, 228], "600 K": [861, 663, 464, 262], "900 K": [883, 684, 486, 285]}, "seebeck_coefficient_by_axis_microvolt_per_K": {"a": {"300 K": [804, 605, 407, 208], "600 K": [856, 658, 459, 260], "900 K": [892, 693, 495, 296]}, "c": {"300 K": [718, 520, 321, 120], "600 K": [773, 575, 376, 179], "900 K": [814, 616, 418, 221]}}, "conductivity_over_relaxation_time_1e18_per_ohm_m_s": {"300 K": [0.0039, 0.039, 0.39, 3.9], "600 K": [0.0042, 0.042, 0.42, 4.2], "900 K": [0.0044, 0.044, 0.44, 4.5]}, "conductivity_over_relaxation_time_by_axis_1e18_per_ohm_m_s": {"a": {"300 K": [0.0057, 0.057, 0.57, 5.7], "600 K": [0.0062, 0.062, 0.62, 6.3], "900 K": [0.0066, 0.066, 0.66, 6.7]}, "c": {"300 K": [0.00036, 0.0035, 0.035, 0.26], "600 K": [0.0002, 0.002, 0.019, 0.17], "900 K": [0.00014, 0.0014, 0.014, 0.13]}}, "fermi_level_below_the_valence_band_top_eV": {"300 K": [-0.19, -0.13, -0.07, 0.0], "600 K": [-0.41, -0.29, -0.17, -0.04], "900 K": [-0.64, -0.46, -0.28, -0.09]}, "conductivity_mass_in_electron_masses": {"300 K": [7.2, 7.2, 7.2, 7.2], "600 K": [6.7, 6.7, 6.7, 6.6], "900 K": [6.3, 6.3, 6.3, 6.3]}, "seebeck_mass_in_electron_masses": {"300 K": [11, 11, 11, 10], "600 K": [8.2, 8.2, 8.2, 7.9], "900 K": [7.2, 7.2, 7.2, 7.0]}, "highest_power_factor_over_relaxation_time_1e10_W_per_m_K2_s": {"300 K": 17, "600 K": 28, "900 K": 39}, "doping_at_that_power_factor_per_cm3": {"300 K": 1e+21, "600 K": 1e+21, "900 K": 1e+21}, "seebeck_coefficient_at_that_power_factor_microvolt_per_K": {"300 K": 206, "600 K": 259, "900 K": 295}, "gap_of_these_bands_eV": 3.02}, "structure": {"origin_choice": 2, "cell": {"a": 3.756, "c": 13.123}, "sites": [["Na", "2c", 0.25, 0.25, 0.0832], ["La", "2c", 0.25, 0.25, 0.3898], ["Ti", "2c", 0.25, 0.25, 0.777], ["O", "2c", 0.25, 0.25, 0.5709], ["O", "2c", 0.25, 0.25, 0.9094], ["O", "4f", 0.75, 0.25, 0.2593]], "relaxed_in": "r²SCAN", "starting_structure": "a calculated one from the Materials Project"}, "ground_state": {"method": "r²SCAN", "program": "dft", "energy_above_hull_meV_per_atom": 2, "magnetic_order": "none"}, "notes_on_the_results": {"notes": ["The holes are so heavy that they may hop rather than move in bands, which the calculation assumes.", "The bands have a gap of 3.02 eV, against a gap of 3.02 eV without spin–orbit coupling. r²SCAN puts empty f bands too low and filled ones too high, so these results would be unreliable if the narrow f bands of La lay near a band edge, which this calculation doesn't tell.", "The sums count the calculated bands' states within 1.2 eV of the band edges, with BoltzTraP2's limit on the Fermi function's argument (fd._FD_XMAX) set to 60. For the second set, our script finds the mean squared velocity at each energy in bins of 0.005 meV, on up to eight randomly shifted k-meshes.", "BoltzTraP2 interpolated the bands from 495 k-points that symmetry leaves distinct, and misses further points near the edges by about 1 meV. The crystal's lattice planes lie up to 13.1 Å apart, so each k-point near a band edge was put on a line of 16 across the zone, at right angles to those planes. As a check, the sums were repeated with lines of half as many, and with a Fourier series that is smoother from one line to the next, each time with other random shifts. That changes the given tables of Seebeck coefficients and conductivities by 1% or less, with a coefficient's size taken as at least 86 μV/K and at most 500.", "The values without an axis are for grains of all orientations side by side. It can conduct under 5% as well along c as it does at best, so the coefficient there is of little use.", "The highest power factor is sought among the dopings of 10¹⁷ to 10²¹ per cm³ that give the coefficient the carriers' own sign, and leave the Fermi level within 0.5 eV of the gap. At 300, 600 and 900 K it is still rising at one of those limits."]}, "run_times": {"this_property": ["r²SCAN+SOC single point with band energies, 3 runs (14 atoms, 50 k-points): from 9 s (bands at 24 k-points) to 21 s (bands at 112 k-points) on 16 vCPUs (AMD EPYC), summing to 40 s.", "r²SCAN+SOC single point with band energies, 2 runs (14 atoms, 50 k-points): 95 s (bands at 183 k-points) and 2.0 min (bands at 184 k-points) on 16 vCPUs (Intel Xeon).", "BoltzTraP2, band interpolation and Boltzmann transport, 3 runs (14 atoms, 13 bands): from 31 s (272 irreducible k-points) to 38 s (495 irreducible k-points) on 4 vCPUs (Intel Xeon), summing to 1.8 min.", "Together these used 75 vCPU-minutes."]}}